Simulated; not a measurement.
{"material": "amorphous SiO₂/largely crystalline HfO₂ with an oxide layer of 75% W and 25% Y", "family": "dipole layers between amorphous silica and largely crystalline hafnia", "design": {"dopant": "Y", "codopant": "W", "share": 75}, "added_cations_1e14_per_cm2": {"W": 5.44, "Y": 1.81}, "method": "Learned potentials made this structure. NEP89 quenched the two films, and PET-MAD relaxed them, and then, with every mass set to 25 u, melted the middle of the stack at 5000 K, held it at 3200 K for 4.5 ps, cooled it to 1400 K in 9 ps and then to 100 K, and relaxed it. r²SCAN at 500 eV (PAW, Γ point, dipole correction) then relaxed it for up to 12 steps, towards 0.12 eV/Å. Atoms tagged 0 stayed where the potentials put them, and those tagged 2 moved as one body. The undoped stacks' and crystalline oxides' values were calculated beforehand in the DFT code, with the same PAW files. A threshold shift is the vacuum step of a blank, which is the same stack with a layer of HfO₂, less this stack's.", "check_against_measurements": "This method missed its check: for six elements, differences between mean shifts were 0.32 V off, where 0.25 was allowed and predicting no change gives 0.44. That supports a large change's direction, and not its size. The other quantities are unchecked. No measured shift was compared for W. Measured with Y alone, in other stacks: −0.14 V for 0.1 nm of its oxide, and −0.22 V for 0.7 nm (Zheng et al., IEEE Transactions on Electron Devices, 2022).", "limits": "There is no silicon channel, gate metal or fixed charge, and the layer was put at the interface by hand. The potentials have no explicit long-range electrostatics. PET-MAD's energies favour large dipoles more than r²SCAN's do, so it probably exaggerates differences between layers. The slab's free faces can set its gap. The melt's height is fixed by an assumed volume for each oxide, which the added thickness mostly repeats.", "note": "This is one small glass. Its step scatters from glass to glass by 0.6 to 1.2 V, depending on the layer, so only the mean of many is a prediction. A state's shares are as the DFT code divides it among the atoms, and another division would give other shares.", "zero_of_the_shifts": "The blank only adds HfO₂ to HfO₂, which should shift nothing, yet its vacuum step lies 0.26 ± 0.05 V from that of the stack with no layer, for an unknown cause. So the zero of these shifts is unsure by about that much, and those from the blank were mostly more negative than the measured ones. This layer's mean shift is negative from the blank and positive from the stack with no layer, so the calculation doesn't show which way it moves a threshold.", "threshold_shift_of_all_cells_V": {"mean": -0.235, "standard_error": 0.076, "cells": 127, "mean_from_the_stack_with_no_layer": 0.027}, "r2SCAN": {"vacuum_step_hafnia_less_silica_eV": -0.923, "slab_gap_eV": 2.577, "highest_filled_state_shares": {"O": 0.96, "Si": 0.0, "Hf": 0.04, "W": 0.0, "Y": 0.0}, "lowest_empty_state_shares": {"O": 0.38, "Si": 0.01, "Hf": 0.05, "W": 0.56, "Y": 0.0}, "threshold_shift_V": -0.721, "largest_force_left_eV_per_angstrom": 0.802, "dopants": {"W": {"effective_coordination_number": 4.51, "oxygen_bond_angstrom": 1.832, "share_of_its_oxygens_on_Si": 0.25, "share_of_its_oxygens_on_Hf": 0.57}, "Y": {"effective_coordination_number": 4.17, "oxygen_bond_angstrom": 2.178, "share_of_its_oxygens_on_Si": 0.5, "share_of_its_oxygens_on_Hf": 0.3}}, "Si_O_Si_bridges": 39, "oxygens_on_one_Si": 18, "O_O_bonds": 0}, "structure_from_the_learned_potentials": {"cell_angstrom": [10.5, 10.5, 31.0], "elements": "O O O O O O Si Si Si O O O Si O Si Si Si Si O O O O O Si O O O Si O O Si O O O Si O O O Si O O Si O O O O O Si Si O Si O O O O O Si O O Si O Si O Si Si Si O O Si O O O O Hf Hf O Hf Hf O O Hf O O O Hf O O O O O O O Hf O Hf O O O O O Hf Hf O O O Hf Hf Hf O Hf O Hf O O O Hf O Hf O O O O O Hf O O O O O Hf O O Hf O Hf O O O Hf O O Hf Hf O W O Y O O O O O O O O Y O O W O O O O O O W O O O O W W W", "tags": "11001100000011010001100001110101101101101100000100001011100001010101011112222112122221212122212121222122211211112112121221211112221211111111221211111111111111111111111111111", "positions_angstrom": [[0.006, 7.152, 14.63], [0.308, 5.597, 12.54], [2.245, 6.961, 6.266], [9.739, 0.756, 5.479], [2.78, 2.973, 11.422], [5.644, 0.03, 11.002], [4.377, 3.445, 7.047], [8.325, 4.834, 6.828], [2.793, 5.748, 7.194], [3.972, 4.904, 6.415], [1.731, 2.239, 9.118], [9.006, 8.667, 5.807], [6.163, 8.988, 14.292], [4.999, 9.105, 15.402], [6.05, 4.673, 9.056], [6.021, 0.839, 12.392], [5.438, 9.182, 6.884], [8.047, 7.608, 6.604], [8.058, 1.578, 7.25], [0.07, 9.726, 9.984], [4.038, 7.998, 10.639], [2.16, 9.079, 8.017], [0.265, 2.458, 7.056], [9.608, 6.411, 8.839], [4.755, 3.789, 8.608], [6.922, 3.765, 10.099], [10.146, 4.538, 14.8], [9.169, 0.084, 10.325], [3.973, 8.956, 6.208], [8.885, 3.872, 11.749], [6.451, 1.424, 7.128], [7.152, 1.966, 12.006], [5.526, 2.85, 18.734], [10.213, 9.863, 7.686], [10.047, 4.911, 11.308], [8.905, 1.73, 10.061], [1.187, 9.284, 5.609], [5.69, 6.128, 9.614], [6.943, 9.063, 18.397], [9.506, 5.06, 7.94], [9.394, 6.085, 10.393], [0.52, 5.73, 14.131], [5.422, 9.258, 8.527], [1.712, 4.614, 7.666], [3.032, 2.526, 6.934], [6.487, 8.022, 6.477], [5.645, 2.652, 6.416], [4.148, 6.562, 9.865], [9.346, 2.083, 6.39], [3.34, 6.514, 8.507], [2.411, 8.58, 6.481], [6.914, 4.845, 7.674], [5.482, 8.165, 13.01], [8.411, 7.38, 8.213], [7.801, 9.966, 9.656], [9.221, 10.432, 11.952], [1.415, 2.711, 10.674], [0.404, 7.352, 8.61], [8.251, 6.157, 5.891], [1.647, 2.975, 7.688], [6.047, 0.08, 6.324], [3.614, 5.455, 14.97], [5.942, 1.275, 8.661], [7.988, 2.805, 10.911], [10.173, 9.781, 6.065], [6.203, 10.355, 9.492], [8.738, 3.546, 5.906], [6.616, 10.346, 13.54], [0.667, 8.96, 8.63], [0.608, 4.112, 10.412], [2.06, 5.317, 14.501], [3.693, 9.355, 19.587], [1.189, 1.222, 17.954], [2.04, 4.432, 23.988], [9.038, 4.426, 23.994], [0.289, 0.291, 23.697], [0.294, 7.016, 25.09], [7.321, 7.195, 21.436], [5.669, 9.599, 21.819], [7.292, 5.541, 23.71], [4.093, 8.304, 16.955], [7.292, 0.292, 23.704], [5.543, 5.872, 25.521], [0.273, 3.013, 23.506], [3.79, 1.763, 25.089], [5.783, 4.949, 17.181], [2.039, 0.623, 25.507], [9.428, 6.689, 17.068], [5.537, 3.06, 25.474], [3.127, 1.658, 19.616], [2.049, 8.316, 25.453], [3.808, 8.265, 23.501], [0.285, 1.764, 25.089], [1.474, 10.408, 13.318], [3.798, 7.018, 25.089], [0.483, 3.383, 20.023], [9.044, 8.313, 25.467], [8.998, 4.268, 21.888], [2.045, 5.876, 25.513], [2.032, 3.062, 25.456], [5.544, 9.678, 23.985], [0.203, 8.62, 21.363], [9.04, 0.618, 25.514], [3.793, 0.292, 23.695], [5.548, 8.314, 25.464], [7.245, 3.731, 21.103], [9.254, 8.405, 15.53], [5.543, 4.427, 23.997], [3.197, 4.56, 19.424], [7.306, 10.453, 20.974], [2.022, 4.612, 21.915], [3.743, 5.318, 21.126], [5.535, 0.618, 25.512], [8.724, 0.578, 19.486], [5.243, 6.962, 21.352], [7.288, 1.764, 25.096], [6.887, 1.819, 20.778], [9.039, 9.677, 23.987], [7.425, 8.497, 19.908], [9.047, 5.87, 25.518], [3.798, 3.013, 23.508], [8.023, 3.531, 19.137], [3.796, 5.54, 23.704], [10.044, 0.005, 18.135], [2.126, 7.49, 17.812], [5.484, 4.356, 21.818], [6.267, 2.054, 16.497], [9.031, 3.061, 25.472], [7.286, 3.011, 23.511], [2.042, 9.682, 23.981], [9.036, 9.653, 21.831], [0.29, 5.538, 23.704], [3.833, 8.489, 21.412], [2.021, 9.396, 21.927], [0.214, 4.973, 21.12], [0.567, 3.666, 17.128], [1.033, 10.057, 19.703], [5.845, 8.0, 17.878], [1.925, 3.184, 18.724], [7.32, 5.688, 20.211], [0.288, 8.263, 23.504], [7.296, 7.018, 25.096], [7.348, 1.806, 18.395], [7.298, 8.262, 23.506], [3.999, 7.312, 12.41], [4.285, 3.991, 15.126], [7.721, 5.409, 18.036], [0.342, 5.868, 19.22], [3.826, 6.595, 16.033], [3.328, 2.869, 17.183], [8.186, 9.308, 17.384], [4.394, 5.815, 13.541], [3.726, 5.699, 11.208], [2.593, 7.0, 20.964], [2.598, 7.91, 13.132], [4.163, 3.578, 12.745], [9.126, 1.592, 17.072], [7.41, 8.139, 14.836], [10.458, 0.643, 13.218], [3.17, 10.127, 17.229], [0.199, 8.984, 16.932], [0.517, 1.81, 11.738], [9.606, 10.017, 14.465], [8.293, 3.951, 16.434], [6.327, 10.49, 18.91], [0.368, 7.286, 18.097], [10.078, 8.336, 19.33], [4.805, 1.646, 12.995], [10.249, 2.009, 14.547], [9.557, 6.908, 21.468], [2.581, 0.144, 18.877], [5.067, 3.288, 17.039], [9.808, 3.145, 16.003]]}, "structure_after_r2SCAN": {"cell_angstrom": [10.5, 10.5, 31.0], "elements": "O O O O O O Si Si Si O O O Si O Si Si Si Si O O O O O Si O O O Si O O Si O O O Si O O O Si O O Si O O O O O Si Si O Si O O O O O Si O O Si O Si O Si Si Si O O Si O O O O Hf Hf O Hf Hf O O Hf O O O Hf O O O O O O O Hf O Hf O O O O O Hf Hf O O O Hf Hf Hf O Hf O Hf O O O Hf O Hf O O O O O Hf O O O O O Hf O O Hf O Hf O O O Hf O O Hf Hf O W O Y O O O O O O O O Y O O W O O O O O O W O O O O W W W", "tags": "11001100000011010001100001110101101101101100000100001011100001010101011112222112122221212122212121222122211211112112121221211112221211111111221211111111111111111111111111111", "positions_angstrom": [[-0.613, 7.311, 14.284], [0.34, 5.545, 12.512], [2.245, 6.961, 6.266], [9.739, 0.756, 5.479], [2.627, 3.103, 11.464], [5.598, 0.093, 10.993], [4.377, 3.445, 7.047], [8.325, 4.834, 6.828], [2.793, 5.748, 7.194], [3.972, 4.904, 6.415], [1.731, 2.239, 9.118], [9.006, 8.667, 5.807], [5.701, 9.269, 14.415], [4.82, 9.556, 15.733], [6.05, 4.673, 9.056], [5.953, 1.0, 12.334], [5.438, 9.182, 6.884], [8.047, 7.608, 6.604], [8.058, 1.578, 7.25], [0.069, 9.731, 9.97], [4.026, 8.093, 10.541], [2.16, 9.079, 8.017], [0.265, 2.458, 7.056], [9.608, 6.411, 8.839], [4.755, 3.789, 8.608], [6.924, 3.741, 10.072], [9.746, 4.694, 14.668], [9.157, 0.084, 10.308], [3.973, 8.956, 6.208], [8.848, 3.888, 11.741], [6.451, 1.424, 7.128], [7.275, 1.886, 11.98], [5.053, 2.854, 18.583], [10.213, 9.863, 7.686], [10.016, 4.909, 11.286], [8.923, 1.733, 10.008], [1.187, 9.284, 5.609], [5.69, 6.112, 9.659], [6.609, 9.176, 18.318], [9.506, 5.06, 7.94], [9.379, 6.11, 10.395], [0.134, 5.91, 14.082], [5.422, 9.258, 8.527], [1.712, 4.614, 7.666], [3.032, 2.526, 6.934], [6.487, 8.022, 6.477], [5.645, 2.652, 6.416], [4.165, 6.614, 9.853], [9.346, 2.083, 6.39], [3.34, 6.514, 8.507], [2.411, 8.58, 6.481], [6.914, 4.845, 7.674], [4.592, 8.658, 13.292], [8.411, 7.38, 8.213], [7.777, 9.972, 9.649], [9.171, 10.378, 11.918], [1.33, 2.705, 10.661], [0.404, 7.352, 8.61], [8.251, 6.157, 5.891], [1.647, 2.975, 7.688], [6.047, 0.08, 6.324], [3.174, 5.797, 15.028], [5.942, 1.275, 8.661], [8.002, 2.796, 10.879], [10.173, 9.781, 6.065], [6.184, 10.368, 9.499], [8.738, 3.546, 5.906], [6.289, 10.529, 13.593], [0.667, 8.96, 8.63], [0.494, 4.075, 10.334], [1.556, 5.807, 14.882], [3.353, 9.448, 19.283], [0.775, 1.384, 17.825], [1.731, 4.643, 23.797], [8.728, 4.637, 23.803], [-0.021, 0.502, 23.506], [-0.016, 7.226, 24.898], [7.002, 7.335, 21.302], [5.308, 9.826, 21.637], [6.982, 5.752, 23.518], [3.766, 8.561, 17.107], [6.982, 0.503, 23.512], [5.233, 6.083, 25.33], [-0.037, 3.223, 23.314], [3.48, 1.974, 24.898], [5.299, 5.058, 17.162], [1.729, 0.834, 25.315], [9.039, 6.831, 16.871], [5.228, 3.271, 25.283], [2.701, 1.806, 19.506], [1.739, 8.526, 25.262], [3.498, 8.476, 23.31], [-0.025, 1.975, 24.897], [1.235, 10.506, 13.604], [3.489, 7.229, 24.898], [0.115, 3.553, 19.895], [8.735, 8.524, 25.275], [8.661, 4.466, 21.703], [1.735, 6.087, 25.321], [1.722, 3.273, 25.264], [5.234, 9.888, 23.794], [-0.121, 8.809, 21.172], [8.731, 0.828, 25.323], [3.483, 0.503, 23.504], [5.239, 8.525, 25.273], [6.918, 3.906, 20.912], [8.775, 8.533, 15.359], [5.234, 4.638, 23.806], [2.853, 4.712, 19.237], [6.988, 10.65, 20.857], [1.711, 4.81, 21.73], [3.419, 5.496, 20.934], [5.225, 0.828, 25.321], [8.34, 0.729, 19.293], [4.936, 7.159, 21.21], [6.978, 1.975, 24.905], [6.538, 1.996, 20.591], [8.73, 9.888, 23.796], [7.127, 8.701, 19.841], [8.737, 6.081, 25.327], [3.488, 3.224, 23.317], [7.544, 3.7, 18.92], [3.486, 5.75, 23.513], [9.637, 0.132, 17.939], [1.737, 7.69, 17.7], [5.171, 4.554, 21.623], [5.877, 2.251, 16.307], [8.721, 3.272, 25.281], [6.976, 3.221, 23.32], [1.732, 9.892, 23.79], [8.76, 9.885, 21.659], [-0.02, 5.749, 23.512], [3.52, 8.684, 21.213], [1.728, 9.588, 21.717], [-0.116, 5.161, 20.966], [0.13, 3.832, 17.036], [0.63, 10.166, 19.532], [5.58, 8.002, 17.903], [1.541, 3.341, 18.587], [7.0, 5.87, 20.041], [-0.022, 8.474, 23.312], [6.986, 7.228, 24.905], [6.935, 1.939, 18.22], [6.988, 8.473, 23.315], [3.518, 7.572, 12.298], [3.838, 4.314, 15.071], [7.237, 5.632, 17.846], [-0.004, 6.021, 19.058], [3.642, 6.96, 15.994], [2.874, 2.98, 17.001], [7.798, 9.436, 17.243], [3.757, 6.149, 13.516], [3.617, 5.829, 11.176], [2.305, 7.184, 20.752], [1.902, 8.049, 12.506], [3.96, 3.892, 12.73], [8.723, 1.735, 16.888], [6.913, 8.226, 14.699], [10.248, 0.731, 13.246], [2.7, 10.348, 17.061], [-0.214, 9.096, 16.743], [0.455, 1.777, 11.718], [9.201, 10.214, 14.432], [7.887, 4.132, 16.28], [5.95, 10.608, 18.752], [-0.022, 7.432, 17.92], [9.666, 8.462, 19.154], [4.856, 2.05, 12.772], [9.967, 2.174, 14.454], [9.246, 7.094, 21.318], [2.157, 0.311, 18.719], [4.623, 3.394, 16.922], [9.402, 3.314, 15.883]]}, "run_times": ["melt and quench of 2 cells with the learned potential PET-MAD, 64 runs (173 atoms): 2,105 to 6,368 s each on 4 vCPUs (AMD EPYC, Intel Xeon).", "r²SCAN relaxation, 128 runs (173 atoms): 142 to 796 s each on 16 vCPUs (AMD EPYC, Intel Xeon).", "HSE06 single point, 4 runs (173 atoms): 520 to 941 s each on 16 vCPUs (AMD EPYC, Intel Xeon)."]}